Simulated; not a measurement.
{"title": "Selective deposition: binding and first reactions of Mo(PhEt)₂ [bis(ethylbenzene)molybdenum] on 4H-SiC(0001), with one OH on each top Si atom", "notation": "A star marks what is bound to the surface. ·H marks a molecule or ligand that has taken up a hydrogen. PhEt is ethylbenzene.", "series": [{"series": "Selective deposition: Mo(PhEt)₂ [bis(ethylbenzene)molybdenum] on each surface", "what_changes": "the surface"}, {"series": "Selective deposition: each precursor on 4H-SiC(0001), with one OH on each top Si atom", "what_changes": "the precursor"}], "method": {"slab": "The slab was cut from the bulk crystal, with 4 bilayers and an H-capped back. The lowest bilayer and its H are held. The best arrangements from annealing with the learned potential PET-MAD-S were at most 0.01 eV lower in DFT. For this record DFT relaxed all but the 36 held atoms of the slab's 132 (Si₄₈C₄₈H₂₄O₁₂), in a periodic cell of 10.65 by 10.65 Å at 120° (0.98 nm²) that is 35 Å high.", "dft": "Plane-wave PAW DFT, with a cutoff of 540 eV (around which the plane waves fade out), the Γ point alone, Gaussian smearing of 0.01 eV and a dipole correction. Each gas is one molecule in a box, at the same cutoff. Structures were converged on r²SCAN+rVV10's own forces, to 0.03 eV/Å unless a doubt says otherwise, by our optimiser, in which a learned potential only chooses the next point. Each energy is then a single point with a search for lower electronic states, magnetic ones included. The values in HSE06-D3(BJ), optB88-vdW and rev-vdW-DF2 are such single points on r²SCAN+rVV10's structures, and not those methods' own minima or saddles. ωB97M-V was run only where r²SCAN+rVV10 gives the slab a gap of over 1.2 eV in all the states concerned.", "search_for_poses": "Poses of the whole molecule were proposed by the learned potential PET-MAD-S 1.6.0 and another learned potential, from 240 starts and by brief heating. DFT relaxed 7 of the lowest. The bound state is the lowest that stayed whole, of those and of the reactions' own starts, and a lower one may exist.", "search_for_reactions": "The sorts of reaction were chosen by rule, from the molecule's groups and the face's sites. Each was searched with the potential PET-MAD (PET-MAD-S 1.6, learned from r²SCAN without spin), with D3(BJ) added, from many docked starts at a few sites of each kind and from the lowest poses, by climbing from half-made bonds and by driving them. A second search with a learned potential proposed further paths. DFT followed the likeliest paths of the likeliest sorts, going by their tops and by how firmly their products are held. A product is its own path's, and a lower one may lie at another site. A saddle has a negative curvature in DFT, and was followed down on both sides. No barrier was searched for between the gas, the bound state and a path's own start. A lower path, or another reaction altogether, may exist.", "warnings": "The optimiser's points go through the program's interface for dynamics, which can warn of a trajectory's energy whenever the search jumps to an unrelated structure. A real change of electronic state at a given structure shows against its single point, and is then listed as a doubt.", "states": "All of these are r²SCAN+rVV10's, unless a key names another method. An atom's number is its place in the cell, and a bonded neighbour is any atom within about 1.3 times the sum of the covalent radii, which at a saddle can be a mere contact. Energies count from the surface before the step, with any arriving gas far away. An imaginary wavenumber is from DFT's curvature along a direction that the optimiser's model gave, so its size is a lower limit. Atoms' moments are Hirshfeld's. A slab's gap and edges are those of the whole thin slab at its k-points, surface states and underside included, so they aren't the material's own. Where a molecule has no bound empty level, its LUMO is a state of its box. The dipole is the whole cell's, and is positive where its positive end is on top. Lists of vibrations hold the other atoms still, and so can give a smaller imaginary one. Positions are those of the molecule and the atoms that hold it, with the vacuum along +z."}, "known_errors": ["This method's transition states missed our check against measurements: r²SCAN+rVV10 put 18 of 19, mostly of small molecules on silicon and metals, lower against the gas than experiments do, and was off by 0.38 eV on average (76% of their mean size, or 3.7 decades in a rate at 250 °C), and rev-vdW-DF2 by 0.30 eV (59%). A second check judged r²SCAN+rVV10's mean errors by pass marks that we fixed beforehand. Its measurements are mostly of small molecules, and its desorptions mostly of weakly bound ones, near 200 K. The 55 free-energy barriers to desorption from metals were 22% off, mostly too high, which passes, but is no better than guessing one value for all (rev-vdW-DF2 was 30% off, mostly too low, and misses). Without Au and Ag r²SCAN+rVV10's error is 32%, which would miss. The 31 on bare oxides and graphite were 18% off, which passes (rev-vdW-DF2 was 29% off, and misses). The 20 prefactors of desorption were 1.5 decades off, mostly too high, which only just passes, but is no better than guessing one value for all. The 16 free-energy barriers to a first reaction on metals were 26% off, mostly too low, which misses (rev-vdW-DF2 was 26% off, mostly too low, and misses). The 14 free-energy barriers to a layer's decomposition on metals were 51% off, mostly too high, which misses, and is no better than guessing one value for all (rev-vdW-DF2 was 50% off, and misses). The worst was four times too high, in a perfect layer that left its fragments no free site, and 3 more layers gave no value. The 10 chances that a precursor reacts at a collision were 4.2 decades off, too high in 8, which misses, and is no better than guessing one value for all (rev-vdW-DF2 was 4.0 decades off, too high in 8, and misses). About half of those references are our estimates from the dose that saturates a face, whereas the calculation is for its best site. The 12 chances that H₂ or CH₄ reacts at a collision with a metal were 1.6 decades off, too high in 12, which passes (rev-vdW-DF2 was 1.0 decades off, too high in 10, and passes). The 43 full layers' densities were 27% off, which misses. On metals the outcome was right for 42 of 43 molecules that react on heating, and 18 of 27 that leave whole, which misses. Another 5 of its slowest cases hadn't ended. No rate was checked for a precursor of Mo, Ru or Hf, on a native oxide, or for any precursor on a layer.", "In r²SCAN+rVV10, 39 bound states moved by 0.02 eV on average (1% of the binding), and by 0.2 eV at most. The tops of 34 fastest reactions moved by 0.11 eV (11% of the barrier): four were lower by 0.1 to 0.5 eV, and three were higher, the worst by 0.8 and 1.2 eV. Once a slower reaction's top fell by 0.5 eV, which made it the fastest. Both searches share their potentials and their rules for sites, so they can miss the same path.", "Outside the rates, energies are electronic ones, extrapolated to no smearing, with no zero-point, thermal or entropy terms and no spin–orbit coupling. They hold for this slab and coverage, and the slab's size wasn't varied for this case.", "The face is one ideal slab, without steps, defects or impurities other than any that its description names, and it carries one such molecule in each cell.", "These are calculated steps on ideal slabs, and no forecast of whether or where a film grows, even where the methods agree. A rule that we built on such steps called 22 of 50 published cases of selective deposition rightly (44%), where always saying “no selectivity” gets 25."], "doubts": ["The full, ordered layer is an idealised ending. It ends on a hexagonally stacked bilayer, which is one of this polytype's two sorts of terrace.", "Some of these results are doubtful; see the notes after them."], "binding": {"value": {"quantity": "adsorption energy, which is negative where it binds. With its sign turned it's the barrier to desorption, if none lies in the way of adsorption", "eV": {"r²SCAN+rVV10": -0.91, "HSE06-D3(BJ)": -0.95, "optB88-vdW": -1.16, "rev-vdW-DF2": -0.79}, "agreement": "The slab's 4 methods with dispersion agree on the sign, and span 0.37 eV, or 41% of r²SCAN+rVV10's value."}, "relaxed_poses_above_the_lowest_in_r²SCAN+rVV10_eV": "0.00, 0.00, 0.00, 0.01, 0.01, 0.02, 3.01. These are the relaxations' own energies, before any search for a lower magnetic state.", "held_by": "no bond or hydrogen bond, going by distances", "shortest_distances_Å": {"its H to the face's O": 2.29}, "states": {"the surface alone": {"bonded_neighbours_Å": {"O127": "H128 0.97, Si94 1.65", "O129": "H130 0.97, Si95 1.65"}, "bader_charges_e": {"O127": -1.46, "O129": -1.46}, "gap_eV": {"r²SCAN+rVV10": 2.78, "HSE06-D3(BJ)": 3.37}, "band_edges_from_the_vacuum_eV": {"r²SCAN+rVV10": {"highest_filled": -5.78, "lowest_empty": -3.0}, "HSE06-D3(BJ)": {"highest_filled": -6.28, "lowest_empty": -2.91}}, "dipole_e_Å": -0.86}, "the free molecule": {"bonded_neighbours_Å": {"Mo133": "12 C at 2.27 to 2.28", "H147": "C137 1.09", "H165": "C155 1.09"}, "bader_charges_e": {"Mo133": 1.01, "H147": 0.02, "H165": 0.02}, "homo_lumo_gap_eV": {"r²SCAN+rVV10": 1.87, "HSE06-D3(BJ)": 2.75}}, "the bound molecule": {"bonded_neighbours_Å": {"O127": "H128 0.97, Si94 1.65", "O129": "H130 0.97, Si95 1.65", "Mo133": "12 C at 2.28 to 2.30", "H147": "C137 1.08", "H165": "C155 1.08"}, "bader_charges_e": {"O127": -1.46, "O129": -1.46, "Mo133": 1.01, "H147": 0.05, "H165": 0.05, "sum over the atoms from the gas": 0.04}, "gap_eV": {"r²SCAN+rVV10": 0.07, "HSE06-D3(BJ)": 0.58}, "dipole_e_Å": -0.82}}, "vibrations": {"method": "r²SCAN+rVV10, harmonic, with imaginary wavenumbers written as negative", "moving_atoms": "C16H20Mo", "zero_point_energy_less_the_reactants_eV": 0.03, "wavenumbers_per_cm": [3178, 3173, 3165, 3162, 3155, 3155, 3149, 3148, 3138, 3138, 3095, 3090, 3084, 3083, 3049, 3044, 3014, 3012, 3010, 3006, 1545, 1523, 1506, 1496, 1494, 1481, 1479, 1476, 1470, 1467, 1463, 1459, 1427, 1424, 1419, 1402, 1391, 1387, 1333, 1332, 1326, 1326, 1264, 1255, 1213, 1209, 1159, 1153, 1145, 1138, 1092, 1083, 1069, 1063, 1023, 1020, 1016, 1011, 1000, 997, 966, 965, 944, 924, 919, 902, 878, 862, 842, 833, 819, 805, 792, 781, 772, 759, 672, 666, 646, 609, 589, 565, 502, 468, 458, 448, 433, 395, 371, 355, 346, 343, 334, 324, 244, 233, 232, 229, 168, 133, 117, 103, 98, 68, 60, 60, 54, 45, 25, 21, 14]}, "positions_Å": "Si94 -5.32 3.05 15.26; Si95 -5.32 6.13 15.26; O127 -5.25 2.97 16.91; H128 -6.05 2.58 17.30; O129 -5.22 6.03 16.90; H130 -6.01 5.62 17.31; Mo133 -3.46 5.38 21.10; C134 -7.12 8.34 20.28; C135 -6.48 6.94 20.36; C136 -5.03 7.01 20.76; C137 -4.02 7.15 19.78; C138 -2.66 7.28 20.14; C139 -2.29 7.29 21.51; C140 -3.29 7.16 22.50; C141 -4.65 7.02 22.13; H142 -8.16 8.27 19.98; H143 -7.07 8.84 21.25; H144 -6.59 8.97 19.56; H145 -6.57 6.45 19.39; H146 -7.03 6.33 21.09; H147 -4.31 7.11 18.73; H148 -1.90 7.37 19.37; H149 -1.25 7.38 21.79; H150 -3.01 7.15 23.55; H151 -5.41 6.90 22.90; C152 -6.36 1.72 20.13; C153 -6.07 3.21 20.35; C154 -4.63 3.44 20.73; C155 -3.63 3.56 19.73; C156 -2.27 3.72 20.07; C157 -1.89 3.76 21.44; C158 -2.87 3.64 22.45; C159 -4.23 3.48 22.10; H160 -7.40 1.56 19.84; H161 -5.72 1.31 19.35; H162 -6.18 1.15 21.05; H163 -6.72 3.61 21.13; H164 -6.29 3.77 19.43; H165 -3.94 3.54 18.69; H166 -1.53 3.83 19.29; H167 -0.85 3.90 21.71; H168 -2.58 3.68 23.49; H169 -4.99 3.40 22.87"}, "reactions": [{"sort": "loss of its PhEt to the gas", "equation": "Mo(PhEt)₂ → Mo(PhEt)* + PhEt", "reacting_bonds": {"where_the_path's_search_began": "at an OH bonded to one Si", "bonds_to_form": ["Mo133–O119"], "bonds_to_break": ["Mo133–C154", "Mo133–C155", "Mo133–C156", "Mo133–C157", "Mo133–C158", "Mo133–C159"]}, "outcome": "Three saddles were found on the path. Another proposed path has a saddle 0.35 eV lower in r²SCAN+rVV10, but was passed over, as its product was poorer or its other stages higher or not found.", "doubts": ["Some of these results are doubtful; see the notes after them."], "clusters": "A value “on a cluster” is the slab's in HSE06-D3(BJ), plus the named method's less HSE06-D3(BJ)'s on C17H30MoO3Si3, which is cut from each structure around the reacting atoms, with H on its 7 cut bonds. A gas is its own cluster. Those runs are the DFT code's, all-electron and scalar-relativistic, with the functionals in x2c-TZVPPall with added diffuse functions, and with no counterpoise correction. Whatever the cluster leaves out, such as most of a molecule's binding by dispersion, stays the hybrid's.", "values": [{"quantity": "barrier, from the bound molecule to the highest saddle", "eV": {"r²SCAN+rVV10": 2.33, "HSE06-D3(BJ)": 2.32, "optB88-vdW": 2.21, "rev-vdW-DF2": 2.35}, "agreement": "The slab's 4 methods with dispersion span 0.14 eV, or 6% of r²SCAN+rVV10's value."}, {"quantity": "energy of the highest saddle, from the reactants apart", "eV": {"r²SCAN+rVV10": 1.41, "HSE06-D3(BJ)": 1.37, "optB88-vdW": 1.05, "rev-vdW-DF2": 1.55, "ωB97M-V on a cluster": 1.26}, "agreement": "The slab's 4 methods with dispersion agree on the sign, and span 0.50 eV, or 35% of r²SCAN+rVV10's value."}, {"quantity": "reaction energy with all the products on the surface, from the reactants apart", "eV": {"r²SCAN+rVV10": 0.43, "HSE06-D3(BJ)": 0.29, "optB88-vdW": 0.14, "rev-vdW-DF2": 0.59}, "agreement": "The slab's 4 methods with dispersion agree on the sign, and span 0.45 eV, or 105% of r²SCAN+rVV10's value."}, {"quantity": "reaction energy with the by-product in the gas, from the reactants apart", "eV": {"r²SCAN+rVV10": 1.1, "HSE06-D3(BJ)": 1.03, "optB88-vdW": 1.02, "rev-vdW-DF2": 1.2}, "agreement": "The slab's 4 methods with dispersion agree on the sign, and span 0.18 eV, or 16% of r²SCAN+rVV10's value."}, {"quantity": "desorption energy of the by-product, which includes the surface's relaxation afterwards, with no barrier searched for", "eV": {"r²SCAN+rVV10": 0.68, "HSE06-D3(BJ)": 0.74, "optB88-vdW": 0.88, "rev-vdW-DF2": 0.61}, "agreement": "The slab's 4 methods with dispersion agree on the sign, and span 0.27 eV, or 40% of r²SCAN+rVV10's value."}], "notes": ["Where two minima follow each other on the path, the saddle between them wasn't located. They can differ in conformation or in bonding.", "HSE06-D3(BJ)'s values, and those on a cluster that build on them, are less sure, since the program warned of the path's end and the surface after the step (gap may close).", "ωB97M-V on a cluster gave no energy for the path's end and the surface after the step. A closed shell or a doublet on the cluster can't stand for the slab's spin."], "states": [{"state": "the path's start", "is": "a minimum", "energy_eV": -0.89, "lengths_Å": {"Mo133–O119": 4.81, "Mo133–C154": 2.29, "Mo133–C155": 2.28, "Mo133–C156": 2.28, "Mo133–C157": 2.27, "Mo133–C158": 2.27, "Mo133–C159": 2.28}, "bonded_neighbours_Å": {"O119": "H120 0.97, Si90 1.65", "Mo133": "12 C at 2.27 to 2.29", "C154": "C155 1.42, C159 1.42, C153 1.50, Mo133 2.29", "C155": "H165 1.08, C156 1.42, C154 1.42, Mo133 2.28", "C156": "H166 1.09, C157 1.42, C155 1.42, Mo133 2.28", "C157": "H167 1.08, C156 1.42, C158 1.42, Mo133 2.27", "C158": "H168 1.08, C159 1.42, C157 1.42, Mo133 2.27", "C159": "H169 1.09, C158 1.42, C154 1.42, Mo133 2.28"}, "bader_charges_e": {"O119": -1.46, "Mo133": 1.01, "C154": -0.1, "C155": -0.13, "C156": -0.12, "C157": -0.11, "C158": -0.11, "C159": -0.12, "sum over the atoms from the gas": 0.03}, "gap_eV": {"r²SCAN+rVV10": 0.08, "HSE06-D3(BJ)": 0.62}, "dipole_e_Å": -0.83}, {"state": "saddle 1", "is": "a saddle", "energy_eV": 0.92, "lengths_Å": {"Mo133–O119": 4.23, "Mo133–C154": 2.41, "Mo133–C155": 2.27, "Mo133–C156": 2.26, "Mo133–C157": 2.36, "Mo133–C158": 2.9, "Mo133–C159": 2.92}, "angles_deg": {"C154–Mo133–O119": 111, "C155–Mo133–O119": 77, "C156–Mo133–O119": 69, "C157–Mo133–O119": 96, "C158–Mo133–O119": 123, "C159–Mo133–O119": 130}, "imaginary_wavenumber_per_cm": 146, "bonded_neighbours_Å": {"O119": "H120 0.97, Si90 1.65", "Mo133": "10 C at 2.17 to 2.41", "C154": "C155 1.42, C159 1.46, C153 1.50, Mo133 2.41", "C155": "H165 1.08, C156 1.42, C154 1.42, Mo133 2.27", "C156": "H166 1.08, C155 1.42, C157 1.42, Mo133 2.26", "C157": "H167 1.08, C156 1.42, C158 1.45, Mo133 2.36", "C158": "H168 1.08, C159 1.36, C157 1.45", "C159": "H169 1.09, C158 1.36, C154 1.46"}, "bader_charges_e": {"O119": -1.46, "Mo133": 1.14, "C154": -0.13, "C155": -0.18, "C156": -0.17, "C157": -0.15, "C158": -0.02, "C159": -0.04}, "gap_eV": {"r²SCAN+rVV10": 0.34, "HSE06-D3(BJ)": 0.73}, "dipole_e_Å": -0.88}, {"state": "intermediate 1", "is": "a minimum", "energy_eV": 0.89, "lengths_Å": {"Mo133–O119": 4.12, "Mo133–C154": 2.4, "Mo133–C155": 2.25, "Mo133–C156": 2.24, "Mo133–C157": 2.35, "Mo133–C158": 3.03, "Mo133–C159": 3.05}}, {"state": "saddle 2", "is": "a saddle", "energy_eV": 1.03, "lengths_Å": {"Mo133–O119": 4.11, "Mo133–C154": 2.38, "Mo133–C155": 2.18, "Mo133–C156": 2.46, "Mo133–C157": 2.81, "Mo133–C158": 3.26, "Mo133–C159": 3.09}, "angles_deg": {"C154–Mo133–O119": 114, "C155–Mo133–O119": 78, "C156–Mo133–O119": 70, "C157–Mo133–O119": 92, "C158–Mo133–O119": 117, "C159–Mo133–O119": 127}, "imaginary_wavenumber_per_cm": 138, "bonded_neighbours_Å": {"O119": "H120 0.97, Si90 1.65", "Mo133": "9 C at 2.16 to 2.46", "C154": "C159 1.44, C155 1.45, C153 1.51, Mo133 2.38", "C155": "H165 1.08, C156 1.42, C154 1.45, Mo133 2.18", "C156": "H166 1.09, C157 1.38, C155 1.42, Mo133 2.46", "C157": "H167 1.08, C156 1.38, C158 1.44", "C158": "H168 1.08, C159 1.36, C157 1.44", "C159": "H169 1.09, C158 1.36, C154 1.44"}, "bader_charges_e": {"O119": -1.46, "Mo133": 1.14, "C154": -0.13, "C155": -0.23, "C156": -0.12, "C157": -0.06, "C158": -0.02, "C159": -0.02}, "gap_eV": {"r²SCAN+rVV10": 0.42, "HSE06-D3(BJ)": 0.84}, "dipole_e_Å": -0.99}, {"state": "intermediate 2", "is": "a minimum", "energy_eV": 0.82, "lengths_Å": {"Mo133–O119": 4.01, "Mo133–C154": 2.47, "Mo133–C155": 2.12, "Mo133–C156": 2.55, "Mo133–C157": 3.32, "Mo133–C158": 3.65, "Mo133–C159": 3.26}}, {"state": "saddle 3", "is": "a saddle", "energy_eV": 1.41, "lengths_Å": {"Mo133–O119": 3.53, "Mo133–C154": 3.26, "Mo133–C155": 2.63, "Mo133–C156": 3.17, "Mo133–C157": 4.12, "Mo133–C158": 4.54, "Mo133–C159": 4.17}, "angles_deg": {"C154–Mo133–O119": 115, "C155–Mo133–O119": 90, "C156–Mo133–O119": 76, "C157–Mo133–O119": 87, "C158–Mo133–O119": 105, "C159–Mo133–O119": 117}, "imaginary_wavenumber_per_cm": 44, "bonded_neighbours_Å": {"O119": "H120 0.97, Si90 1.65", "Mo133": "C141 2.20, C139 2.20, C140 2.21, C138 2.21, C136 2.22, C137 2.23, C155 2.63, O121 2.39", "C154": "C159 1.40, C155 1.40, C153 1.51", "C155": "H165 1.08, C156 1.40, C154 1.40, Mo133 2.63", "C156": "H166 1.08, C157 1.39, C155 1.40", "C157": "H167 1.08, C156 1.39, C158 1.39", "C158": "H168 1.08, C159 1.39, C157 1.39", "C159": "H169 1.09, C158 1.39, C154 1.40"}, "bader_charges_e": {"O119": -1.46, "Mo133": 0.93, "C154": 0.0, "C155": -0.12, "C156": -0.02, "C157": -0.01, "C158": -0.01, "C159": -0.02}, "gap_eV": {"r²SCAN+rVV10": 0.15, "HSE06-D3(BJ)": 0.46}, "dipole_e_Å": -0.91, "other_bonds_since_the_reactants": "O121–Mo133 formed"}, {"state": "intermediate 3", "is": "a minimum", "energy_eV": 1.34, "lengths_Å": {"Mo133–O119": 3.54, "Mo133–C154": 3.35, "Mo133–C155": 2.45, "Mo133–C156": 3.31, "Mo133–C157": 4.56, "Mo133–C158": 5.09, "Mo133–C159": 4.58}, "other_bonds_since_the_reactants": "O121–Mo133 and Mo133–H165 formed"}, {"state": "the path's end", "is": "a minimum", "energy_eV": 0.43, "lengths_Å": {"Mo133–O119": 2.25, "Mo133–C154": 5.63, "Mo133–C155": 5.18, "Mo133–C156": 5.49, "Mo133–C157": 5.49, "Mo133–C158": 5.83, "Mo133–C159": 6.16}, "bonded_neighbours_Å": {"O119": "H120 0.97, Si90 1.69, Mo133 2.25", "Mo133": "C138 2.17, C140 2.17, C136 2.17, C137 2.20, C139 2.20, C141 2.20, O119 2.25, O121 2.31, O115 2.31", "C154": "C155 1.39, C159 1.40, C153 1.51", "C155": "H165 1.08, C156 1.39, C154 1.39", "C156": "H166 1.09, C157 1.39, C155 1.39", "C157": "H167 1.08, C156 1.39, C158 1.39", "C158": "H168 1.08, C159 1.39, C157 1.39", "C159": "H169 1.09, C158 1.39, C154 1.40"}, "bader_charges_e": {"O119": -1.46, "Mo133": 1.39, "C154": -0.02, "C155": -0.04, "C156": -0.03, "C157": -0.01, "C158": -0.01, "C159": -0.03}, "moments_muB": {"cell": 0.0, "Mo133": -0.74}, "gap_eV": {"r²SCAN+rVV10": 0.02, "HSE06-D3(BJ)": 0.08}, "dipole_e_Å": -0.57, "other_bonds_since_the_reactants": "O115–Mo133 and O121–Mo133 formed"}, {"state": "the surface after the step", "is": "a minimum", "lengths_Å": {"Mo133–O119": 2.26}, "bonded_neighbours_Å": {"O119": "H120 0.97, Si90 1.69, Mo133 2.26", "Mo133": "C136 2.17, C138 2.17, C140 2.17, C139 2.19, C137 2.19, C141 2.20, O119 2.26, O115 2.29, O121 2.32"}, "bader_charges_e": {"O119": -1.46, "Mo133": 1.4}, "moments_muB": {"cell": 0.0, "Mo133": 0.72}, "gap_eV": {"r²SCAN+rVV10": 0.01, "HSE06-D3(BJ)": 0.04}, "dipole_e_Å": -0.69, "other_bonds_since_the_reactants": "O115–Mo133 and O121–Mo133 formed"}, {"state": "the leaving gas", "is": "a molecule of C₈H₁₀", "bonded_neighbours_Å": {"C154": "C155 1.39, C159 1.39, C153 1.50", "C155": "H165 1.09, C156 1.39, C154 1.39", "C156": "H166 1.08, C155 1.39, C157 1.39", "C157": "H167 1.08, C156 1.39, C158 1.39", "C158": "H168 1.08, C159 1.39, C157 1.39", "C159": "H169 1.09, C158 1.39, C154 1.39"}, "bader_charges_e": {"C154": -0.01, "C155": -0.03, "C156": -0.01, "C157": -0.01, "C158": -0.01, "C159": -0.03}, "homo_lumo_gap_eV": {"r²SCAN+rVV10": 5.24, "HSE06-D3(BJ)": 5.97}}], "vibrations_at_its_top": {"method": "r²SCAN+rVV10, harmonic, with imaginary wavenumbers written as negative", "moving_atoms": "C16H21MoO", "zero_point_energy_less_the_reactants_eV": 0.02, "wavenumbers_per_cm": [3399, 3185, 3184, 3181, 3168, 3159, 3152, 3145, 3144, 3139, 3128, 3099, 3094, 3087, 3079, 3061, 3058, 3016, 3011, 3005, 2995, 1619, 1603, 1514, 1512, 1499, 1494, 1492, 1491, 1481, 1475, 1473, 1464, 1455, 1451, 1411, 1392, 1387, 1371, 1344, 1337, 1329, 1313, 1267, 1260, 1259, 1217, 1200, 1189, 1173, 1143, 1138, 1105, 1082, 1074, 1069, 1050, 1043, 1021, 1015, 1006, 1003, 995, 974, 967, 966, 898, 882, 874, 848, 840, 830, 823, 788, 786, 778, 766, 752, 714, 638, 633, 630, 605, 564, 560, 557, 496, 487, 447, 431, 415, 404, 394, 365, 335, 322, 311, 261, 253, 232, 226, 177, 155, 131, 125, 107, 91, 87, 75, 69, 61, 54, 49, 42, 23, 16, -68]}, "positions_Å": {"saddle 3": "Si90 2.67 1.55 15.27; O119 2.73 1.61 16.92; H120 1.88 1.81 17.32; Mo133 3.19 4.25 19.23; C134 6.27 7.24 21.13; C135 5.24 6.87 20.06; C136 4.75 5.46 20.23; C137 5.39 4.36 19.58; C138 4.94 3.02 19.79; C139 3.88 2.76 20.70; C140 3.28 3.84 21.39; C141 3.70 5.17 21.15; H142 6.64 8.26 20.99; H143 5.84 7.17 22.13; H144 7.12 6.56 21.09; H145 5.68 7.00 19.07; H146 4.38 7.55 20.12; H147 6.22 4.55 18.91; H148 5.40 2.20 19.26; H149 3.49 1.76 20.82; H150 2.41 3.66 22.01; H151 3.17 6.00 21.63; C152 -0.67 7.64 19.96; C153 0.64 6.85 20.09; C154 0.43 5.42 20.50; C155 0.58 4.36 19.60; C156 0.36 3.03 19.99; C157 -0.04 2.76 21.29; C158 -0.22 3.80 22.19; C159 0.02 5.12 21.80; H160 -0.47 8.68 19.69; H161 -1.32 7.20 19.20; H162 -1.21 7.64 20.91; H163 1.28 7.34 20.82; H164 1.18 6.88 19.14; H165 0.74 4.56 18.55; H166 0.46 2.23 19.27; H167 -0.23 1.73 21.60; H168 -0.54 3.60 23.20; H169 -0.11 5.92 22.52", "the surface after the step": "Si90 2.66 1.53 15.19; O119 2.64 1.58 16.88; H120 2.71 0.69 17.27; Mo133 1.82 3.02 18.41; C134 4.11 5.89 21.23; C135 3.73 5.30 19.87; C136 2.79 4.14 19.99; C137 3.30 2.80 20.01; C138 2.39 1.69 20.03; C139 0.98 1.90 20.10; C140 0.48 3.24 20.11; C141 1.37 4.36 20.09; H142 4.79 6.74 21.12; H143 3.22 6.22 21.77; H144 4.61 5.14 21.85; H145 4.63 4.97 19.35; H146 3.26 6.09 19.26; H147 4.37 2.63 19.94; H148 2.78 0.68 19.92; H149 0.30 1.06 20.06; H150 -0.59 3.41 20.06; H151 0.98 5.36 20.04"}, "notes_on_the_results": {"doubts": ["Mo133–C155 parted between intermediate 3 and the path's end, where no saddle was located, so the saddles given are those of other parts of the step.", "A lower electronic state turned up at the path's end, and was relaxed there. The path itself was followed in a higher one.", "In saddle 3 the molecule comes within 2.6 Å of its periodic image, so the values are those of a crowded layer.", "At saddle 3 none of the step's own bonds is clearly forming or breaking: each is either well beyond a bond's length or little changed by the unstable mode, in which H167 moves most. So it's either a very loose saddle or that of another motion on the way, such as a group's turning. Values that rest on it are this path's, and a better path may lie lower."]}}, {"sort": "addition of the face's O–H to its PhEt ligand and its Mo", "equation": "O–H* + Mo(PhEt)₂ → O–Mo(PhEt)(PhEt·H)*", "reacting_bonds": {"where_the_path's_search_began": "at an OH bonded to one Si, with that group's own hydrogen", "bonds_to_form": ["H114–C138", "Mo133–O113"], "bonds_to_break": ["O113–H114"], "bonds_free_to_break_or_stay": ["Mo133–C138"]}, "outcome": "Three saddles were found on the path. Another proposed path has a saddle 1.05 eV lower in r²SCAN+rVV10, but was passed over, as its product was poorer or its other stages higher or not found.", "doubts": ["Some of these results are doubtful; see the notes after them."], "values": [{"quantity": "barrier, from the bound molecule to the highest saddle", "eV": {"r²SCAN+rVV10": 2.42, "HSE06-D3(BJ)": 2.59, "optB88-vdW": 2.32, "rev-vdW-DF2": 2.41}, "agreement": "The slab's 4 methods with dispersion span 0.27 eV, or 11% of r²SCAN+rVV10's value."}, {"quantity": "energy of the highest saddle, from the reactants apart", "eV": {"r²SCAN+rVV10": 1.5, "HSE06-D3(BJ)": 1.64, "optB88-vdW": 1.17, "rev-vdW-DF2": 1.61}, "agreement": "The slab's 4 methods with dispersion agree on the sign, and span 0.47 eV, or 31% of r²SCAN+rVV10's value."}, {"quantity": "reaction energy with all the products on the surface, from the reactants apart", "eV": {"r²SCAN+rVV10": 1.24, "HSE06-D3(BJ)": 1.34, "optB88-vdW": 0.94, "rev-vdW-DF2": 1.35}, "agreement": "The slab's 4 methods with dispersion agree on the sign, and span 0.41 eV, or 33% of r²SCAN+rVV10's value."}], "states": [{"state": "saddle 3", "is": "a saddle", "energy_eV": 1.5, "lengths_Å": {"H114–C138": 1.09, "Mo133–O113": 2.82, "O113–H114": 3.36, "Mo133–C138": 2.91}, "angles_deg": {"O113–H114–C138": 100, "Mo133–C138–H114": 90, "H114–O113–Mo133": 60, "C138–Mo133–O113": 81}, "imaginary_wavenumber_per_cm": 42, "bonded_neighbours_Å": {"O113": "Si87 1.63", "H114": "C138 1.09", "Mo133": "9 C at 2.19 to 2.37", "C138": "H114 1.09, H148 1.10, C139 1.49, C137 1.51"}, "bader_charges_e": {"O113": -1.55, "H114": 0.07, "Mo133": 1.36, "C138": 0.04, "sum over the atoms from the gas": 0.8}, "gap_eV": {"r²SCAN+rVV10": 2.14, "HSE06-D3(BJ)": 2.98}, "dipole_e_Å": 0.07, "other_bonds_since_the_reactants": "Mo133–C139 and Mo133–C140 parted"}, {"state": "the path's end", "is": "a minimum", "energy_eV": 1.24, "lengths_Å": {"H114–C138": 1.17, "Mo133–O113": 2.58, "O113–H114": 3.12, "Mo133–C138": 2.45}, "bonded_neighbours_Å": {"O113": "Si87 1.63", "H114": "C138 1.17, Mo133 1.96", "Mo133": "H114 1.96, 10 C at 2.19 to 2.45", "C138": "H148 1.08, H114 1.17, C139 1.50, C137 1.51, Mo133 2.45"}, "bader_charges_e": {"O113": -1.55, "H114": -0.03, "Mo133": 1.36, "C138": -0.05, "sum over the atoms from the gas": 0.88}, "gap_eV": {"r²SCAN+rVV10": 2.22, "HSE06-D3(BJ)": 2.88}, "dipole_e_Å": -0.11, "other_bonds_since_the_reactants": "H114–Mo133 formed, and Mo133–C139 and Mo133–C140 parted"}], "notes_on_the_results": {"doubts": ["Its path passes through a reacted state 1.0 eV below its product in r²SCAN+rVV10, in which the new bonds aren't yet those of the equation. The reaction may stop there, and that earlier step has no rate of its own here.", "In saddle 3 the molecule comes within 2.4 Å of its periodic image, so the values are those of a crowded layer."]}}], "rates": {"about": "Rates are by transition-state theory, from each named method's energies on r²SCAN+rVV10's structures, with a value for each temperature. The spread is the range of the methods' logarithms. rev-vdW-DF2 and optB88-vdW are close kin, so their agreement shows little. Gases are ideal, with their translation, rigid rotation, symmetry number and spin. Calculated vibrations are r²SCAN+rVV10's harmonic ones, of the whole molecule and of the surface's light atoms that it engages. A small imaginary one counts as real, and any under 50 cm⁻¹ is raised to that. Estimated vibrations come from a rule of ours, which turns a gas's rigid motions into soft vibrations and is fitted to calculated ones, so their prefactors are only typical ones. On 919 calculated states, most of them outside that fit, it misses the free energy's thermal part by 12% on average (about 13-fold in a rate at 280 °C), and by far more with bulky ligands, so it's shifted to match a like calculated state where there is one. Every site is taken to cover 0.2 nm², to match the calculated one, to ignore its neighbours and to trap each molecule that strikes it while it's empty. Desorption follows from that by detailed balance. “At once” marks a constant over kT/h, about 10¹³ s⁻¹, where this theory fails and no spread is given. A reaction's rate is how fast an unreacted site is converted for good, if that were its only reaction. A product can fall back until its by-product leaves, or until a further step uses it up, which is assumed to take a second. Only the time that a site spends unreacted is counted, so a rate can exceed that step's. The rate includes the wait for a molecule, so it can't exceed the collisions, and methods that all reach that limit may still differ on the barrier. Tunnelling, other conformers and a weakly bound molecule's free gliding are left out, so the spread isn't the whole error. These are single steps on an ideal face, and not rates of growth.", "celsius": [150, 250, 350, 450], "gas_pressure_Pa": 10, "log10_collisions_with_a_site_per_second": [4.2, 4.1, 4.1, 4.0], "the_whole_molecule": {"vibrations": "calculated", "entropy_of_adsorption_J_per_mol_K_at_250_C_and_1_bar": -196, "desorption": {"log10_prefactor_per_second_at_250_C": 18.1, "arrhenius_activation_energy_eV_at_250_C": {"r²SCAN+rVV10": 0.8, "rev-vdW-DF2": 0.68, "optB88-vdW": 1.04, "HSE06-D3(BJ)": 0.84}, "log10_rate_constant_per_second": {"r²SCAN+rVV10": [8.6, 10.4, 11.6, 12.5], "rev-vdW-DF2": [10.0, 11.6, 12.6, "at once"], "optB88-vdW": [5.7, 8.1, 9.7, 10.8], "HSE06-D3(BJ)": [8.1, 10.1, 11.3, 12.2], "spread": [4.3, 3.5, 2.9, null]}}, "log10_share_of_sites_taken_if_it_did_not_react": {"r²SCAN+rVV10": [-4.4, -6.3, -7.6, -8.5], "rev-vdW-DF2": [-5.9, -7.5, -8.5, -9.3], "optB88-vdW": [-1.5, -4.0, -5.6, -6.8], "HSE06-D3(BJ)": [-4.0, -5.9, -7.3, -8.2], "spread": [4.4, 3.5, 2.9, 2.5]}}, "reactions": [{"equation": "Mo(PhEt)₂ → Mo(PhEt)* + PhEt", "vibrations": "calculated", "over_its_transition_state_from_the_bound_molecule": {"log10_prefactor_per_second_at_250_C": 13.4, "arrhenius_activation_energy_eV_at_250_C": {"r²SCAN+rVV10": 2.34, "rev-vdW-DF2": 2.36, "optB88-vdW": 2.23, "HSE06-D3(BJ)": 2.34}, "log10_rate_constant_per_second": {"r²SCAN+rVV10": [-14.5, -9.2, -5.6, -2.9], "rev-vdW-DF2": [-14.8, -9.4, -5.7, -3.1], "optB88-vdW": [-13.1, -8.1, -4.6, -2.1], "HSE06-D3(BJ)": [-14.5, -9.1, -5.5, -2.9], "spread": [1.7, 1.3, 1.1, 1.0]}}, "log10_reverse_rate_constant_per_second": {"r²SCAN+rVV10": [0.3, 2.6, 4.1, 5.3], "rev-vdW-DF2": [0.6, 2.8, 4.3, 5.4], "optB88-vdW": [1.2, 3.3, 4.7, 5.8], "HSE06-D3(BJ)": [-0.8, 1.7, 3.4, 4.6], "spread": [2.0, 1.6, 1.3, 1.2]}, "desorption_of_its_by_product": {"log10_prefactor_per_second_at_250_C": 17.2, "arrhenius_activation_energy_eV_at_250_C": {"r²SCAN+rVV10": 0.57, "rev-vdW-DF2": 0.5, "optB88-vdW": 0.77, "HSE06-D3(BJ)": 0.63}, "log10_rate_constant_per_second": {"r²SCAN+rVV10": [10.4, 11.8, 12.6, "at once"], "rev-vdW-DF2": [11.3, 12.4, "at once", "at once"], "optB88-vdW": [8.1, 9.8, 11.0, 11.8], "HSE06-D3(BJ)": [9.7, 11.2, 12.1, 12.8], "spread": [3.2, 2.6, null, null]}}, "log10_chance_that_a_colliding_molecule_reacts_before_it_leaves": {"r²SCAN+rVV10": [-23.1, -19.6, -17.2, -15.5], "rev-vdW-DF2": [-24.8, -21.0, -18.4, -16.4], "optB88-vdW": [-18.8, -16.1, -14.3, -12.9], "HSE06-D3(BJ)": [-22.6, -19.2, -16.9, -15.2], "spread": [6.0, 4.9, 4.1, 3.5]}, "log10_rate_per_site_per_second_if_it_were_the_only_reaction": {"r²SCAN+rVV10": [-18.9, -15.5, -13.1, -11.4], "rev-vdW-DF2": [-20.6, -16.9, -14.3, -12.4], "optB88-vdW": [-14.7, -12.0, -10.2, -8.9], "HSE06-D3(BJ)": [-18.4, -15.1, -12.8, -11.1], "spread": [5.9, 4.9, 4.1, 3.5]}}, {"equation": "O–H* + Mo(PhEt)₂ → O–Mo(PhEt)(PhEt·H)*", "note": "By r²SCAN+rVV10 at 150 °C its product mostly falls back, so its rate rests on the assumed further step, and would be higher if that is quicker.", "vibrations": "calculated and estimated", "over_its_transition_state_from_the_bound_molecule": {"log10_prefactor_per_second_at_250_C": 13.4, "log10_rate_constant_per_second": {"r²SCAN+rVV10": [-15.6, -10.1, -6.3, -3.6], "rev-vdW-DF2": [-15.5, -10.0, -6.2, -3.5], "optB88-vdW": [-14.5, -9.2, -5.6, -2.9], "HSE06-D3(BJ)": [-17.7, -11.7, -7.7, -4.8], "spread": [3.2, 2.5, 2.1, 1.9]}}, "log10_rate_per_site_per_second_if_it_were_the_only_reaction": {"r²SCAN+rVV10": [-29.5, -26.5, -24.5, -23.0], "rev-vdW-DF2": [-30.8, -27.6, -25.4, -23.8], "optB88-vdW": [-25.9, -23.6, -22.1, -20.9], "HSE06-D3(BJ)": [-30.7, -27.5, -25.3, -23.7], "spread": [4.9, 4.0, 3.3, 2.9]}}]}, "notes_on_the_results": {"doubts": ["In r²SCAN+rVV10 the bound molecule closes the slab's gap, so part of an electron has probably moved between them, and the binding may depend more than usual on the cell and the functional."]}, "run_times": ["placing of the adsorbate's starts, by geometry alone: 7 s on 4 vCPUs (AMD EPYC).", "relaxations with a learned potential, and not DFT, 2 runs (169 atoms): 3 to 60 s each on one shared H100.", "anneals by molecular dynamics, and relaxations with a learned potential, and not DFT, 4 runs (151 to 169 atoms): 51 to 71 s each on one shared H100.", "search for poses with the learned potential PET-MAD-S 1.6.0 and D3 (169 atoms): 1,584 s on 16 vCPUs (Intel Xeon).", "r²SCAN+rVV10 relaxation, with the learned potential PET-MAD choosing the steps, 17 runs (132 to 169 atoms): 27 to 589 s each on 16 vCPUs (AMD EPYC, Intel Xeon).", "r²SCAN+rVV10 single point, with a search for lower electronic states, 29 runs (132 to 169 atoms): 46 to 628 s each on 16 vCPUs (AMD EPYC, Intel Xeon).", "r²SCAN+rVV10 relaxation of a molecule in the DFT code, with the learned potential PET-MAD choosing the steps, 2 runs (37 atoms): 103 to 442 s each on 16 vCPUs (AMD EPYC).", "r²SCAN+rVV10 single point of a molecule in the DFT code, with a search for lower electronic states (37 atoms): 60 s on 16 vCPUs (AMD EPYC).", "search for the step's paths with the learned potential PET-MAD and D3(BJ), 2 runs (169 atoms): 7,867 to 9,554 s each on 16 vCPUs (AMD EPYC, Intel Xeon).", "first guesses at the step's saddles with the learned potential PET-MAD and D3(BJ), 2 runs (169 atoms): 578 to 608 s each on 16 vCPUs (Intel Xeon).", "searches for saddles and their ends with a learned potential, and not DFT, 6 runs (169 atoms): 47 to 847 s each on one shared H100.", "turning groups about their bonds, with no energies, 2 runs: 3 to 5 s each on 4 vCPUs (AMD EPYC).", "checks of the proposed structures with the learned potential PET-MAD and D3(BJ), 2 runs (169 atoms): 445 to 632 s each on 8 vCPUs (AMD EPYC, Intel Xeon).", "r²SCAN+rVV10 search for saddles and their ends in the DFT code, with the learned potential PET-MAD choosing the steps, 2 runs (169 atoms): 2,577 to 12,718 s each on 32 vCPUs (AMD EPYC, Intel Xeon).", "r²SCAN+rVV10 search for saddles and their ends in the DFT code, with the learned potential PET-MAD choosing the steps, 5 runs (169 atoms): 2,787 to 8,842 s each on 16 vCPUs (AMD EPYC, Intel Xeon).", "r²SCAN+rVV10 relaxation of a molecule in the DFT code, with the learned potential PET-MAD choosing the steps (18 atoms): 119 s on 8 vCPUs (Intel Xeon).", "r²SCAN+rVV10 single point of a molecule in the DFT code, with a search for lower electronic states (18 atoms): 236 s on 8 vCPUs (Intel Xeon).", "rev-vdW-DF2 single point of a molecule in the DFT code, with a search for lower electronic states (37 atoms): 53 s on 16 vCPUs (AMD EPYC).", "optB88-vdW single point of a molecule in the DFT code, with a search for lower electronic states (37 atoms): 33 s on 16 vCPUs (AMD EPYC).", "HSE06-D3(BJ) single point of a molecule in the DFT code, with a search for lower electronic states (37 atoms): 13 s on one H200.", "rev-vdW-DF2 single point of a molecule in the DFT code, with a search for lower electronic states (18 atoms): 95 s on 8 vCPUs (Intel Xeon).", "optB88-vdW single point of a molecule in the DFT code, with a search for lower electronic states (18 atoms): 111 s on 8 vCPUs (Intel Xeon).", "HSE06-D3(BJ) single point of a molecule in the DFT code, with a search for lower electronic states (18 atoms): 138 s on 8 vCPUs (Intel Xeon).", "rev-vdW-DF2 single point, with a search for lower electronic states, 2 runs (132 to 169 atoms): 94 to 170 s each on 16 vCPUs (Intel Xeon).", "optB88-vdW single point, with a search for lower electronic states, 2 runs (132 to 169 atoms): 97 to 249 s each on 16 vCPUs (Intel Xeon).", "HSE06-D3(BJ) single point, with a search for lower electronic states, 2 runs (132 to 169 atoms): 465 to 623 s each on 16 vCPUs (Intel Xeon).", "rev-vdW-DF2 single points on 6 structures in the DFT code, with a search for lower electronic states (169 atoms): 1,022 s on 16 vCPUs (Intel Xeon).", "optB88-vdW single points on 6 structures in the DFT code, with a search for lower electronic states (169 atoms): 1,645 s on 16 vCPUs (Intel Xeon).", "HSE06-D3(BJ) single points on 6 structures in the DFT code, with a search for lower electronic states (169 atoms): 6,226 s on 16 vCPUs (Intel Xeon).", "rev-vdW-DF2 single points on 3 structures in the DFT code, with a search for lower electronic states (169 atoms): 952 s on 16 vCPUs (Intel Xeon).", "optB88-vdW single points on 3 structures in the DFT code, with a search for lower electronic states (169 atoms): 501 s on 16 vCPUs (Intel Xeon).", "HSE06-D3(BJ) single points on 3 structures in the DFT code, with a search for lower electronic states (169 atoms): 1,471 s on 16 vCPUs (AMD EPYC).", "rev-vdW-DF2 single points on 5 structures in the DFT code, with a search for lower electronic states (169 atoms): 1,509 s on 16 vCPUs (Intel Xeon).", "optB88-vdW single points on 5 structures in the DFT code, with a search for lower electronic states (169 atoms): 594 s on 16 vCPUs (Intel Xeon).", "HSE06-D3(BJ) single points on 5 structures in the DFT code, with a search for lower electronic states (169 atoms): 1,433 s on 16 vCPUs (AMD EPYC).", "r²SCAN+rVV10 force constants by finite differences in the DFT code, 15 runs (37 to 169 atoms): 92 to 5,229 s each on 16 vCPUs (AMD EPYC, Intel Xeon).", "r²SCAN+rVV10 force constants by finite differences in the DFT code (18 atoms): 1,199 s on 8 vCPUs (Intel Xeon).", "single points of a molecule or a capped cluster in HSE06-D3(BJ), ωB97M-V, r²SCAN+rVV10, in a triple-zeta basis, in the DFT code, 3 runs (17 to 37 atoms): 21 to 104 s each on 8 vCPUs (AMD EPYC, Intel Xeon).", "single points of a molecule or a capped cluster in HSE06-D3(BJ), ωB97M-V, r²SCAN+rVV10, in a triple-zeta basis, in the DFT code, 4 runs (54 atoms): 130 to 380 s each on 16 vCPUs (AMD EPYC, Intel Xeon)."]}